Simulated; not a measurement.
{"formula": "W3Cr3B4", "space_group": "Amm2", "property": "magnetic ground state among collinear orders", "method": {"name": "r²SCAN", "program": "dft", "known_error": "On metals of V to Ni other than oxides and halides in our tests, it told rightly whether a magnet has a net moment or is an antiferromagnet in 82 of 96, made strong magnets' net moments 14% too large on average, and gave moments to 13 of 22 that have no magnetic order. Its competing phases and elements may have used any of our builds. Put on one zero, their energies agreed within 0.13 meV per atom in nine of ten, but about one magnetic run in fifty ended in another state."}, "notes": ["The moments are spins alone, and a site's is that within a sphere whose radius is about 0.4 of its atom's shortest bond.", "A label such as W1 counts that element's sites, in the structure's order.", "The values with spin–orbit coupling rest on a further run, with no atom moved and the spins started along c. All the others leave it out.", "r²SCAN puts the magnetic metals Cr, Fe and Co too low in energy beside many of their compounds, so one that has been made can seem unstable, most of all where that element is among its competing phases.", "Plain r²SCAN's moments in the antiferromagnetic metals that we tested were about right where the measured ones are large, but 1 to 2 μB too high where those are about 2 μB or less. Plain r²SCAN also gives moments, small or large, to many metals that have no magnetic order."], "caution": "Some of these results are doubtful; see the notes after them.", "structure": {"cell": {"a": 3.117, "b": 8.132, "c": 8.082}, "sites": [["W", "2a", 0, 0, 0], ["W", "4d", 0, 0.1774, 0.3268], ["Cr", "2a", 0, 0, 0.65], ["Cr", "4e", 0.5, 0.2486, 0.5758], ["B", "2b", 0.5, 0, 0.2107], ["B", "2b", 0.5, 0, 0.4482], ["B", "4e", 0.5, 0.112, 0.8183]], "relaxed_in": "r²SCAN", "starting_structure": "a calculated one from the Alexandria database"}, "values": {"magnetic_order": "antiferromagnetic", "kind_of_order_is_decided_in_this_method": true, "net_moment_μB_per_formula_unit": 0.0, "site_moments_μB": {"W1": [0.07, -0.07], "Cr1": [1.76, -1.76], "Cr2": [0.36, -0.36]}, "with_spin_orbit": {"sizes_of_spin_moments_μB": {"Cr": {"from": 0.34, "to": 1.76}}}, "without_it_on_the_same_k_points": {"sizes_of_spin_moments_μB": {"Cr": {"from": 0.34, "to": 1.76}}}, "list_of_orders": [{"order": "the ground state's order (spins opposed in none of the Cr1–Cr1 pairs at 3.12 Å and all at 5.72 Å)", "energy_meV_per_magnetic_atom": -35}, {"order": "spins opposed in all of the Cr1–Cr1 pairs at 3.12 Å and none at 5.72 Å", "energy_meV_per_magnetic_atom": -24}, {"order": "parallel spins", "energy_meV_per_magnetic_atom": 0}, {"order": "spins opposed in all of the Cr1–Cr1 pairs at 3.12 Å and all at 5.72 Å", "energy_meV_per_magnetic_atom": 22}]}, "ground_state": {"method": "r²SCAN", "program": "dft", "energy_above_hull_meV_per_atom": 17}, "notes_on_the_results": {"notes": ["By their coarse meshes of k-points, the list's energies can be several meV off.", "Spins are parallel out to 3.12 Å, and opposed in all of the Cr1–Cr1 pairs at 5.73 Å and in none at 6.23 Å. That leaves out the Cr atoms with smaller moments. The spins form alternating (010) layers, 4.1 Å apart.", "This is the lowest state found from 16 collinear starts. The list's distances and energies, per magnetic atom, are from rougher runs with fewer k-points, on the structure relaxed from parallel spins. With the two compared states relaxed and with the full k-points, this state lies 35 meV per magnetic atom below parallel spins. The list leaves out the state without moments, which lies at +100. The atoms that count as magnetic here are 1/3 of the Cr."]}}